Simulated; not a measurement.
{"material": "amorphous SiO₂/largely crystalline HfO₂ with an oxide layer of 75% Be and 25% Ce", "family": "dipole layers between amorphous silica and largely crystalline hafnia", "design": {"dopant": "Be", "codopant": "Ce", "share": 25}, "added_cations_1e14_per_cm2": {"Be": 5.44, "Ce": 1.81}, "method": "Learned potentials made this structure. NEP89 quenched the two films, and PET-MAD relaxed them, and then, with every mass set to 25 u, melted the middle of the stack at 5000 K, held it at 3200 K for 4.5 ps, cooled it to 1400 K in 9 ps and then to 100 K, and relaxed it. r²SCAN at 500 eV (PAW, Γ point, dipole correction) then relaxed it for up to 12 steps, towards 0.12 eV/Å. Atoms tagged 0 stayed where the potentials put them, and those tagged 2 moved as one body. The undoped stacks' and crystalline oxides' values were calculated beforehand in the DFT code, with the same PAW files. A threshold shift is the vacuum step of a blank, which is the same stack with a layer of HfO₂, less this stack's.", "check_against_measurements": "This method missed its check: for six elements, differences between mean shifts were 0.32 V off, where 0.25 was allowed and predicting no change gives 0.44. That supports a large change's direction, and not its size. The other quantities are unchecked. No measured shift was compared for Be. No measured shift was compared for Ce.", "limits": "There is no silicon channel, gate metal or fixed charge, and the layer was put at the interface by hand. The potentials have no explicit long-range electrostatics. PET-MAD's energies favour large dipoles more than r²SCAN's do, so it probably exaggerates differences between layers. The slab's free faces can set its gap. The melt's height is fixed by an assumed volume for each oxide, which the added thickness mostly repeats.", "note": "This is one small glass. Its step scatters from glass to glass by 0.6 to 1.2 V, depending on the layer, so only the mean of many is a prediction. A state's shares are as the DFT code divides it among the atoms, and another division would give other shares.", "zero_of_the_shifts": "The blank only adds HfO₂ to HfO₂, which should shift nothing, yet its vacuum step lies 0.26 ± 0.05 V from that of the stack with no layer, for an unknown cause. So the zero of these shifts is unsure by about that much, and those from the blank were mostly more negative than the measured ones. This layer's mean shift is negative from the blank and positive from the stack with no layer, so the calculation doesn't show which way it moves a threshold.", "threshold_shift_of_all_cells_V": {"mean": -0.1, "standard_error": 0.067, "cells": 124, "mean_from_the_stack_with_no_layer": 0.153}, "left_out_of_the_mean_because": "the gap was under 0.2 eV", "r2SCAN": {"vacuum_step_hafnia_less_silica_eV": 0.054, "slab_gap_eV": 0.055, "highest_filled_state_shares": {"O": 0.96, "Si": 0.0, "Hf": 0.04, "Be": 0.0, "Ce": 0.0}, "lowest_empty_state_shares": {"O": 0.04, "Si": 0.0, "Hf": 0.0, "Be": 0.0, "Ce": 0.96}, "threshold_shift_V": -1.911, "largest_force_left_eV_per_angstrom": 0.047, "dopants": {"Be": {"effective_coordination_number": 2.98, "oxygen_bond_angstrom": 1.543, "share_of_its_oxygens_on_Si": 0.19, "share_of_its_oxygens_on_Hf": 0.75}, "Ce": {"effective_coordination_number": 3.85, "oxygen_bond_angstrom": 2.156, "share_of_its_oxygens_on_Si": 0.3, "share_of_its_oxygens_on_Hf": 0.6}}, "Si_O_Si_bridges": 43, "oxygens_on_one_Si": 10, "O_O_bonds": 0}, "structure_from_the_learned_potentials": {"cell_angstrom": [10.5, 10.5, 28.0], "elements": "O O Si O Si O O O O O Si Si O O O O O O O Si O O Si O O O O O Si O O O O Si O Si O Si O O Si O O O Si O O O Si O Si Si Si Si Si O O O O O O O O O Si Si Si Si O Si O Si Hf O O O Hf Hf O O O O O O Hf Hf O O O O O O O O O O O O O O O Hf Hf O O Hf Hf O O Hf Hf O O O Hf O O Hf Hf Hf O Hf O O O O O Hf O O Hf Hf O Hf O O O O Hf Hf O O Hf Hf O O O Be O O O Be Ce Be O Ce O O Be Be Be O", "tags": "000100110111100000111011001101010000010101100100101111111100111110000000112212212121222121111221222222112111122221221122112121122211211112121112111111111111111111", "positions_angstrom": [[3.497, 2.172, 6.174], [4.709, 10.22, 8.501], [0.591, 2.062, 8.536], [7.436, 2.555, 9.296], [2.102, 1.363, 6.184], [1.678, 7.81, 5.076], [0.832, 2.348, 10.122], [3.063, 4.068, 11.955], [9.574, 1.588, 8.192], [8.739, 0.414, 10.357], [6.75, 3.969, 9.675], [8.207, 4.77, 12.364], [5.334, 3.802, 10.468], [1.025, 2.388, 5.519], [9.637, 4.157, 6.267], [4.038, 8.484, 5.728], [7.383, 0.137, 8.143], [5.687, 0.768, 6.334], [4.559, 8.06, 10.906], [4.384, 4.837, 11.273], [10.498, 5.958, 9.952], [10.448, 8.305, 8.809], [4.554, 1.018, 9.482], [7.696, 4.648, 10.802], [1.365, 6.654, 7.457], [8.922, 6.267, 7.888], [8.289, 7.475, 10.065], [2.321, 7.894, 9.705], [2.509, 8.99, 5.834], [7.08, 8.149, 12.277], [2.26, 10.498, 5.309], [3.087, 1.146, 10.148], [4.19, 7.248, 8.105], [8.236, 1.189, 9.011], [9.948, 6.637, 5.541], [6.011, 10.142, 7.475], [7.526, 5.428, 5.847], [3.8, 7.272, 9.699], [5.747, 3.474, 6.249], [2.35, 7.847, 12.314], [4.978, 2.168, 6.788], [9.566, 8.818, 11.917], [9.463, 3.704, 12.512], [4.911, 2.234, 8.432], [9.001, 5.64, 6.396], [8.958, 6.25, 12.314], [5.216, 6.1, 6.209], [1.629, 1.094, 7.733], [1.715, 1.24, 10.975], [0.963, 3.523, 7.896], [3.794, 8.485, 12.329], [9.53, 7.004, 9.158], [5.068, 0.723, 12.315], [3.069, 2.836, 13.066], [8.46, 7.669, 11.662], [3.641, 5.718, 10.135], [5.076, 5.663, 12.408], [1.82, 1.938, 12.449], [6.573, 4.87, 8.302], [2.074, 9.091, 7.387], [6.191, 0.332, 13.389], [5.558, 0.881, 10.756], [0.823, 10.422, 10.977], [4.486, 2.149, 12.794], [9.756, 10.377, 11.516], [6.244, 4.941, 6.695], [4.938, 7.596, 6.737], [1.471, 7.997, 8.382], [6.199, 8.6, 7.009], [1.042, 6.544, 5.858], [1.518, 5.007, 5.574], [0.704, 3.779, 6.294], [9.96, 2.236, 14.158], [7.171, 4.673, 13.564], [6.387, 6.516, 21.109], [9.887, 3.993, 20.919], [2.817, 1.739, 16.125], [8.137, 5.401, 21.401], [8.133, 9.28, 22.854], [0.9, 8.051, 18.758], [6.387, 3.992, 20.917], [10.014, 5.456, 17.207], [2.887, 6.516, 21.11], [9.949, 9.926, 16.752], [4.636, 5.402, 21.401], [1.135, 0.153, 21.386], [8.14, 6.841, 22.921], [8.314, 0.146, 19.272], [9.886, 1.273, 21.101], [6.246, 8.348, 18.036], [8.159, 5.739, 19.301], [2.153, 10.437, 16.916], [2.994, 2.913, 17.696], [4.634, 9.281, 22.858], [4.637, 6.84, 22.924], [10.217, 4.016, 15.139], [6.384, 9.244, 20.905], [4.635, 4.027, 22.87], [9.887, 6.518, 21.099], [4.634, 1.585, 22.915], [9.887, 9.247, 20.903], [6.387, 7.991, 22.491], [6.376, 6.556, 18.741], [4.593, 5.566, 19.179], [2.887, 9.242, 20.904], [8.532, 8.379, 16.192], [9.986, 9.661, 18.779], [1.164, 0.105, 19.287], [7.519, 9.908, 15.286], [1.135, 5.401, 21.4], [9.887, 7.989, 22.486], [1.137, 4.027, 22.872], [1.136, 1.585, 22.917], [4.47, 0.938, 15.517], [2.887, 7.99, 22.492], [2.886, 1.268, 21.099], [9.886, 7.311, 15.292], [3.691, 6.932, 15.791], [9.886, 2.734, 22.499], [6.386, 2.734, 22.497], [2.024, 7.311, 14.896], [2.728, 9.344, 18.621], [8.135, 4.027, 22.873], [8.268, 2.529, 18.066], [2.885, 3.992, 20.916], [4.472, 10.205, 19.092], [6.475, 0.568, 17.522], [4.635, 0.152, 21.385], [1.132, 6.84, 22.921], [6.386, 1.268, 21.103], [6.431, 8.773, 13.977], [10.062, 6.486, 18.869], [8.136, 1.585, 22.919], [2.889, 4.64, 18.582], [1.183, 5.304, 19.302], [7.073, 7.412, 15.184], [8.356, 2.057, 15.192], [1.135, 9.28, 22.857], [0.615, 5.784, 15.511], [8.136, 0.155, 21.386], [4.933, 5.45, 15.05], [6.181, 3.184, 16.006], [6.43, 1.207, 15.617], [2.886, 2.734, 22.495], [8.867, 7.981, 18.14], [3.861, 10.122, 12.326], [2.749, 3.142, 14.573], [5.705, 4.622, 16.086], [6.517, 5.413, 17.142], [1.012, 5.721, 13.339], [2.477, 5.537, 16.735], [0.736, 0.074, 16.252], [0.712, 4.813, 11.481], [1.723, 7.099, 13.413], [3.608, 8.012, 17.379], [8.326, 3.915, 16.702], [0.866, 1.305, 15.309], [9.642, 0.812, 12.798], [5.769, 5.316, 13.713], [7.621, 1.167, 18.38], [5.768, 9.815, 18.291], [4.508, 8.129, 13.811]]}, "structure_after_r2SCAN": {"cell_angstrom": [10.5, 10.5, 28.0], "elements": "O O Si O Si O O O O O Si Si O O O O O O O Si O O Si O O O O O Si O O O O Si O Si O Si O O Si O O O Si O O O Si O Si Si Si Si Si O O O O O O O O O Si Si Si Si O Si O Si Hf O O O Hf Hf O O O O O O Hf Hf O O O O O O O O O O O O O O O Hf Hf O O Hf Hf O O Hf Hf O O O Hf O O Hf Hf Hf O Hf O O O O O Hf O O Hf Hf O Hf O O O O Hf Hf O O Hf Hf O O O Be O O O Be Ce Be O Ce O O Be Be Be O", "tags": "000100110111100000111011001101010000010101100100101111111100111110000000112212212121222121111221222222112111122221221122112121122211211112121112111111111111111111", "positions_angstrom": [[3.497, 2.172, 6.174], [4.709, 10.22, 8.501], [0.591, 2.062, 8.536], [7.442, 2.556, 9.267], [2.102, 1.363, 6.184], [1.678, 7.81, 5.076], [0.893, 2.348, 10.116], [3.096, 3.982, 11.932], [9.574, 1.588, 8.192], [8.748, 0.414, 10.35], [6.783, 3.973, 9.66], [8.323, 4.743, 12.28], [5.374, 3.82, 10.457], [1.025, 2.388, 5.519], [9.637, 4.157, 6.267], [4.038, 8.484, 5.728], [7.383, 0.137, 8.143], [5.687, 0.768, 6.334], [4.611, 8.012, 10.888], [4.399, 4.805, 11.284], [10.523, 5.964, 9.921], [10.448, 8.305, 8.809], [4.604, 1.013, 9.489], [7.785, 4.65, 10.729], [1.365, 6.654, 7.457], [8.922, 6.267, 7.888], [8.294, 7.471, 10.055], [2.321, 7.87, 9.708], [2.509, 8.99, 5.834], [7.118, 8.175, 12.256], [2.26, 10.498, 5.309], [3.152, 1.113, 10.177], [4.19, 7.248, 8.105], [8.236, 1.189, 9.011], [9.948, 6.637, 5.541], [6.011, 10.142, 7.475], [7.526, 5.428, 5.847], [3.804, 7.252, 9.703], [5.747, 3.474, 6.249], [2.439, 7.982, 12.37], [4.978, 2.168, 6.788], [9.614, 8.816, 11.876], [9.643, 3.745, 12.384], [4.911, 2.234, 8.432], [9.001, 5.64, 6.396], [9.018, 6.254, 12.277], [5.216, 6.1, 6.209], [1.629, 1.094, 7.733], [1.758, 1.214, 10.953], [0.963, 3.523, 7.896], [3.943, 8.469, 12.353], [9.532, 7.006, 9.15], [5.298, 0.73, 12.303], [3.178, 2.744, 13.04], [8.49, 7.677, 11.647], [3.616, 5.703, 10.175], [5.07, 5.598, 12.456], [1.915, 1.837, 12.454], [6.573, 4.87, 8.302], [2.074, 9.091, 7.387], [6.477, 0.395, 13.33], [5.673, 0.891, 10.708], [0.849, 10.409, 10.884], [4.62, 2.13, 12.745], [9.8, 10.377, 11.476], [6.244, 4.941, 6.695], [4.938, 7.596, 6.737], [1.471, 7.997, 8.382], [6.199, 8.6, 7.009], [1.042, 6.544, 5.858], [1.518, 5.007, 5.574], [0.704, 3.779, 6.294], [10.232, 2.122, 14.189], [7.268, 4.54, 13.434], [6.881, 6.237, 21.036], [10.381, 3.714, 20.846], [3.078, 1.566, 16.087], [8.63, 5.121, 21.328], [8.626, 9.0, 22.782], [1.376, 7.817, 18.628], [6.88, 3.712, 20.844], [10.56, 5.088, 17.279], [3.38, 6.236, 21.038], [10.239, 9.676, 16.7], [5.13, 5.122, 21.328], [1.629, -0.126, 21.314], [8.633, 6.562, 22.848], [8.749, -0.113, 19.195], [10.379, 0.993, 21.028], [6.851, 8.258, 17.782], [8.611, 5.432, 19.205], [2.469, 10.232, 16.822], [3.321, 2.732, 17.632], [5.128, 9.001, 22.786], [5.13, 6.561, 22.851], [10.466, 3.945, 15.007], [6.877, 8.964, 20.833], [5.128, 3.748, 22.797], [10.38, 6.239, 21.026], [5.128, 1.306, 22.843], [10.38, 8.967, 20.831], [6.881, 7.711, 22.419], [6.904, 6.46, 18.725], [5.126, 5.412, 19.055], [3.38, 8.962, 20.832], [8.573, 8.253, 16.318], [10.426, 9.411, 18.708], [1.612, -0.14, 19.218], [7.708, 9.843, 15.324], [1.629, 5.122, 21.327], [10.38, 7.709, 22.413], [1.631, 3.748, 22.799], [1.629, 1.305, 22.845], [4.784, 0.866, 15.496], [3.38, 7.71, 22.419], [3.379, 0.988, 21.027], [9.954, 7.01, 15.523], [3.953, 6.802, 15.701], [10.38, 2.455, 22.426], [6.88, 2.454, 22.425], [2.199, 7.224, 14.919], [3.16, 9.138, 18.55], [8.628, 3.747, 22.801], [8.691, 2.344, 18.184], [3.378, 3.712, 20.843], [4.939, 9.926, 19.022], [6.839, 0.506, 17.554], [5.128, -0.128, 21.312], [1.625, 6.56, 22.848], [6.879, 0.989, 21.03], [6.559, 8.811, 13.994], [10.546, 6.259, 18.851], [8.629, 1.305, 22.847], [3.371, 4.477, 18.492], [1.7, 5.112, 19.258], [7.26, 7.38, 15.037], [8.685, 1.95, 15.283], [1.628, 9.0, 22.785], [0.854, 5.674, 15.515], [8.63, -0.125, 21.313], [5.261, 5.348, 15.085], [6.568, 3.164, 16.112], [6.744, 1.187, 15.674], [3.38, 2.454, 22.422], [9.269, 7.715, 18.224], [4.136, 10.088, 12.366], [2.899, 3.024, 14.561], [6.193, 4.634, 16.066], [7.088, 5.455, 17.046], [1.145, 5.78, 13.256], [2.85, 5.405, 16.699], [1.019, -0.145, 16.197], [0.803, 4.869, 11.463], [1.849, 7.163, 13.442], [4.102, 7.884, 17.259], [8.738, 3.786, 16.882], [1.085, 1.13, 15.302], [9.75, 0.82, 12.752], [5.908, 5.211, 13.673], [8.032, 0.985, 18.422], [6.226, 9.666, 18.196], [4.652, 8.042, 13.814]]}, "run_times": ["melt and quench of 2 cells with the learned potential PET-MAD, 64 runs (162 atoms): 1,854 to 4,591 s each on 4 vCPUs (AMD EPYC, Intel Xeon).", "r²SCAN relaxation, 128 runs (162 atoms): 320 to 6,192 s each on 16 vCPUs (AMD EPYC, Intel Xeon).", "HSE06 single point, 4 runs (162 atoms): 455 to 1,738 s each on 16 vCPUs (AMD EPYC, Intel Xeon)."]}